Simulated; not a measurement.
{"formula": "ZrTi2", "space_group": "Cmcm", "property": "electric field gradients and quadrupole couplings", "method": {"name": "r²SCAN", "program": "dft", "known_error": "In our tests on 74 crystals, none a known magnet or with a U, 83 quadrupole couplings lay typically 10% from the measured ones, but small ones can be far off, and in four salts with nearly degenerate d orbitals Fe's Mössbauer splittings were mostly 1.6 to 3 times too large."}, "notes": ["The gradients are for atoms at rest. Vzz is the tensor's principal value of largest size. A coupling is the size of eQVzz/h, for the isotope's tabulated quadrupole moment Q (Stone, IAEA, INDC(NDS)-0833, 2021).", "The gradients are those of the magnetic state, whose order, uneven filling of the orbitals or slight distortion can give a site a gradient or an asymmetry that the structure's symmetry forbids. Where it makes a site's atoms differ, the largest is given. An NQR line leaves out the hyperfine field of that order, which would split it."], "caution": "Some of these results are doubtful; see the notes after them.", "values": {"sites": {"Zr": {"Vzz_1e21_V_per_m2": 5.65, "asymmetry": 0.03, "isotope": "91Zr", "quadrupole_coupling_size_MHz": 24.1, "highest_NQR_line_MHz": 7.22}, "Ti": {"Vzz_1e21_V_per_m2": -1.47, "asymmetry": 0.12, "Vzz_axis": "towards a neighbouring Ti", "isotope": "49Ti", "quadrupole_coupling_size_MHz": 8.8, "highest_NQR_line_MHz": 1.88}}}, "structure": {"cell": {"a": 9.351, "b": 5.201, "c": 4.795}, "sites": [["Zr", "4c", 0, 0.1959, 0.25], ["Ti", "8g", 0.1775, 0.6692, 0.25]], "relaxed_in": "r²SCAN", "starting_structure": "a calculated one from the Open Quantum Materials Database"}, "ground_state": {"method": "r²SCAN", "program": "dft", "energy_above_hull_meV_per_atom": 47, "magnetic_order": "antiferromagnetic", "kind_of_order_is_decided_in_this_method": false}, "notes_on_the_results": {"notes": ["Among the atoms of Ti, Vzz lies along 2 different directions.", "At Zr, a coarser mesh of k-points may change the gradient by up to a quarter, or by 0.04 × 10²¹ V/m² where it is small.", "The remaining notes are on the crystal's structure and ground state.", "Another structure of this formula, one from the Materials Project in space group P6/mmm, lies 15 meV per atom below the crystal.", "The magnetic order is undecided, since the lowest states are too close to rank with confidence. DFT often gives a metal weak moments that the real one lacks, so this one's may not be real."]}, "run_times": {"this_property": ["r²SCAN single point with electric field gradients, 2 runs (6 atoms, spin-polarised): 92 s (1,536 k-points) and 2.6 min (3,456 k-points) on 16 vCPUs (AMD EPYC)."]}}